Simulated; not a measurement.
{"film": "amorphous InGaZnO₄ of low density (5.24 g/cm³)", "defect": "one F in place of an O", "series": "F atoms in place of O in amorphous InGaZnO₄ of low density (5.24 g/cm³), from site to site", "method": "Plane-wave PAW DFT in our DFT code, at the one k-point (¼, ¼, ¼) and at the film's own fixed lattice. r²SCAN found the structures, with the middle of a smooth cutoff at 330 eV in the searches and then at 540 eV. HSE06, DD-PBE0 and HISS are single points at those structures, at 510 eV. DD-PBE0 has 1/ε∞ = 0.307 of exact exchange, by the film's calculated ε∞, and HISS is a double range-separated hybrid. An even number of electrons was relaxed without spin, and then tested for a lower magnetic state in r²SCAN, but not in the hybrids. \"HSE06, relaxed\" is no single point, but has each structure converged again in HSE06. At each charge DFT relaxed starting structures about the site. Where a first round of those gave a form of the wanted sort, with an even number of electrons, a learned potential proposed more. The lowest form of that sort was taken, which needn't be the lowest in the cell. Where hops were searched, it then settled, step by step, into any lower minimum that it reaches with its charge kept, either over less than 0.2 eV or, if that minimum is no hop away, by a way no higher than its lowest hop. The film wasn't annealed about it. At +1 it's the ion F⁻ at the chosen O's site, or within 2.5 Å of it. At −1, r²SCAN searched for a form that traps two further electrons on metals, of which one lies within 4.2 Å of that site or of the ion. Where there is none, or the level (+1/−1) lies over the conduction edge, it's a shallow donor as far as this search shows, and any such trap is at most metastable. Its starts had the ion at or beside its site, so that form and level are for an ion that has had no time to diffuse away. Parting into a neutral vacancy and a distant ion is often lower, and is estimated apart, where both were calculated. That adds the vacancy's formation energy to that of the added ion that is its cell's lowest in r²SCAN, with no interaction or barrier. Charge 0 wasn't searched, since all three traps of one electron that we tested gave it to the band in a larger cell. A formation energy has the Fermi level at the same method's conduction edge, counts F from ½F₂ and O from ½O₂ at rest, and has Kumagai and Oba's correction for a charge's images. A level (q/q′) is the Fermi level at which those charges' lowest forms tie. Unless they say otherwise, levels are counted from the same method's conduction edge in the perfect cell, with its atoms at rest, so a positive one is in the band. The valence edge is that cell's highest filled level, and a level under it means that the holes would rather be in the band. Two charges' forms may lie at different places, and what is calculated from both then includes the energy of that move. The edges are from a 2×2×2 mesh through Γ. Electrons that spread over more than a quarter of the atoms are the band's, and give no value. Atoms' charges and spins, lengths and harmonic wavenumbers are r²SCAN's, the last with all but the defect's own atoms held. A free energy adds the ideal gases, those atoms' modes and an O₂'s spin states, less the chosen O's three modes for each O of the film that those atoms include or replace, and no other change in the film's vibrations or edges. To see whether the glass itself had relaxed, each of r²SCAN's forms was undone and relaxed, which can miss a gain. A form one hop away wasn't, and may include one. It's the end of a hop that was recorded, and others may end lower. In, Ga and Zn count as bonded to O, F or N within 2.65, 2.35 and 2.5 Å, and to Cl within 0.35 more. Two anions are bonded within 2.1 Å, or 2.3 with Cl. A metal's count of O leaves out an added O₂. Its bond to O is broken or made if it passes that length by 0.15 Å on both sides. Coordinates are in Å from the middle of the defect's anions, or from the O that has most of a lone hole, as are a form's distances to the chosen site and to other forms. The film's change leaves out any atom that is added or taken out, with its bonds.", "film's_making": "The film is modelled by 8 cubic, periodic and stoichiometric cells of 168 atoms, with no surface and no hydrogen of their own. A learned potential cooled each from a melt, at 10 K/ps from 1,900 to 700 K, in a swollen box that it then released, which left it less dense, with wider voids. r²SCAN relaxed the cells to zero pressure, though a cube keeps a shear stress of about 1 GPa, and aged them: it put a vacancy (neutral, and +2) or a proton at each O, or a hydride beside each metal atom, relaxed, undid that and relaxed again, and kept any form that was over 0.04 eV lower with no O–O or metal–metal bond. A wider search can still find lower ones. A sputtered or ALD film isn't made so, and its structure may differ.", "known_errors": "At 30 sites of ten such defects in three compositions, r²SCAN's search was repeated with up to twice the starts and other random shakes. Of their 55 forms, 51 kept their energy within 0.05 eV. The other four differed by 0.3 to 0.5 eV (20 to 35% of r²SCAN's mean gap), two each way, so a search can miss a lower form. The two that fell were among the five traps beside F or Cl, so the level (+1/−1) may well be too high, there by 0.15 eV. In cells four times as large, relaxed again in r²SCAN at the lower cutoff and with no new search, 55 formation energies moved by 0.13 eV, and 39 levels by 0.12 (root mean squares; both about 9% of that gap). Those of charged added O, of two holes and of two trapped electrons moved by up to 0.5. At the same structures, 16 r²SCAN levels differed in VASP by 0.04 eV, and 47 formation energies by 0.08 (root mean squares; 3 and 6% of that gap). From each method's conduction edge, 27 two-electron levels of added O, and of N, F or Cl in an O's place, lay on average 0.60 eV higher in r²SCAN than in the RPA with G₀W₀'s edge, and 0.42 higher in HSE06 (20 and 14% of G₀W₀'s gap). DD-PBE0's and HISS's differed from the RPA's by 2 and 4% of it (root mean squares).", "lab_check": "No energy or level of this defect in an amorphous film was compared with a measurement, so those and their trends with composition are unchecked. In crystals, the enthalpies of making ZnF₂ and GaF₃ from their metals' oxides and F₂, with O₂ given off, were compared with measured ones, at 298 K and with r²SCAN's harmonic modes. HSE06's were 2.5% off (0.05 eV for each F; a root mean square), within our bar of 0.2 eV, r²SCAN's and DD-PBE0's 3%, and HISS's 6%. In crystalline In₂O₃ and ZnO, r²SCAN's search found no form that traps further electrons. That agrees with measured films of In₂O₃ and (Mg,Zn)O, in which F is a shallow donor, though most of their F gives no carrier. HSE06's gap of amorphous InGaZnO₄ is 21% under measured ones, and DD-PBE0's and HISS's are 8 to 9% over.", "cell": {"atoms": "In24 Ga24 Zn24 O96", "side_Å": 13.34, "film's_density_g/cm³": 5.24}, "site": "cell 8, site 75 (Ga2Zn), an O that was chosen at random, apart from its cell's others", "that_O_in_the_perfect_film": {"its_metals_(and_how_many_O_each_has)": "Ga at 1.81 Å (4 O), Ga at 1.86 Å (4 O), Zn at 2.00 Å (4 O)", "Bader_charge_e": -1.32, "electron's_potential_energy_over_the_mean_at_O_eV": 0.15, "atoms_within_3.5_Å_of_it_xyz": "O 0.00 0.00 0.00; Ga 1.54 -0.17 0.94; Ga -0.56 -0.70 -1.63; Zn -1.83 0.53 0.62; O -2.35 -0.39 -1.17; O 2.55 -1.44 -0.01; O -1.85 2.42 0.14; O 1.33 -0.66 2.66; O 0.03 0.21 -3.07; O -0.22 -2.50 -1.83; O 2.79 1.22 1.13; O -2.60 -0.24 2.22"}, "cell's_gap_eV": {"r²SCAN": 1.46, "HSE06": 2.59, "DD-PBE0": 3.84, "HISS": 3.47, "HSE06, relaxed": 2.65}, "calculated_static_permittivity_in_the_correction": 10.0, "charges": [{"charge": "+1", "starting_structures": "35", "it_is": "a fluoride ion", "its_anions": [{"atom": "F", "its_metals_(and_how_many_O_each_has)": "Ga at 1.86 Å (3 O), Ga at 1.95 Å (3 O)", "Bader_charge_e": -0.78}], "from_the_chosen_site_Å": 0.25, "film's_change": {"furthest_move": "Zn by 1.36 Å", "move_over_0.5_Å": "1 Zn and 2 O", "bonds_broken": "2 In–O and 2 Zn–O", "bonds_made": "1 In–O, 1 Ga–O and 2 Zn–O"}, "atoms_within_3.5_Å_xyz": "F 0.00 0.00 0.00; Ga 1.43 -0.26 1.16; Ga -0.94 -0.75 -1.54; O 2.33 -1.53 0.15; O -2.64 -0.53 -0.94; O -0.24 0.20 -2.88; O -0.43 -2.50 -1.61; O 0.96 -0.74 2.81; O -1.97 2.37 0.20; O 2.58 1.16 1.32", "its_own_atoms'_wavenumbers_cm⁻¹": [502, 246, 143], "formation_energy_eV": {"r²SCAN": -1.22, "HSE06": -1.01, "DD-PBE0": -0.52, "HISS": -0.67, "HSE06, relaxed": -0.96}, "of_which_the_images'_correction_in_r²SCAN_eV": 0.11, "to_add_for_a_free_energy_eV": {"against": "1 bar of F₂ and 0.2 bar of O₂", "100 °C": -0.07}}, {"charge": "−1", "starting_structures": "44, of which 18 shared their charge with a band, or had no bond to hold it", "it_is": "a fluoride ion, with two electrons trapped near it", "its_anions": [{"atom": "F", "its_metals_(and_how_many_O_each_has)": "Ga at 1.94 Å (3 O), Ga at 2.00 Å (2 O)", "Bader_charge_e": -0.79}], "trapped_electrons": {"of_the_highest_filled_level": "Ga with 2 O has 16% (and gains 0.67 e), In with 3 O has 13% (and gains 0.52 e)", "closest_of_those_metals": "Ga–In at 2.60 Å, against 5.46 in the perfect film"}, "from_the_chosen_site_Å": 0.38, "film's_change": {"furthest_move": "Zn by 1.79 Å", "move_over_0.5_Å": "4 Zn, 1 Ga, 1 In and 4 O", "bonds_broken": "5 In–O, 1 Ga–O and 5 Zn–O", "bonds_made": "1 In–O, 1 Ga–O and 4 Zn–O"}, "atoms_within_3.5_Å_xyz": "F 0.00 0.00 0.00; Ga -1.01 -0.68 -1.51; Ga 0.33 -1.42 1.36; O 1.98 -1.62 0.38; Zn 2.59 0.12 -0.07; O -2.69 -0.51 -0.89; O -0.29 0.19 -2.88; O -0.48 -2.44 -1.53; O 0.89 -0.59 2.86; O -2.00 2.35 0.29; O 2.84 1.30 1.37", "its_own_atoms'_wavenumbers_cm⁻¹": [380, 321, 182], "trapped_electrons'_Kohn–Sham_level_from_the_conduction_edge_eV": {"r²SCAN": -1.18, "HSE06": -1.99, "DD-PBE0": -3.13, "HISS": -2.67, "HSE06, relaxed": -2.0}, "formation_energy_eV": {"r²SCAN": 0.43, "HSE06": 0.13, "DD-PBE0": -0.34, "HISS": -0.04, "HSE06, relaxed": 0.1}, "of_which_the_images'_correction_in_r²SCAN_eV": 0.07, "to_add_for_a_free_energy_eV": {"against": "1 bar of F₂ and 0.2 bar of O₂"}}], "between_the_charges'_forms_in_r²SCAN_Å": {"+1 and −1": 0.1}, "levels_from_the_conduction_edge_eV": {"(+1/−1)": {"r²SCAN": 0.83, "HSE06": 0.57, "DD-PBE0": 0.09, "HISS": 0.32, "HSE06, relaxed": 0.53}}, "stablest_of_these_charges_at_the_conduction_edge,_before_any_hop": {"r²SCAN": "+1", "HSE06": "+1", "DD-PBE0": "+1", "HISS": "+1", "HSE06, relaxed": "+1"}, "those_methods_agree_on_it": true, "formation_energy_of_this_site's_bare_vacancy,_before_any_settling_elsewhere,_by_charge_eV": {"+2": {"r²SCAN": 4.28, "HSE06": 4.6, "DD-PBE0": 5.67, "HISS": 5.54, "HSE06, relaxed": 4.68}, "0": {"r²SCAN": 3.48, "HSE06": 3.37, "DD-PBE0": 3.49, "HISS": 3.82, "HSE06, relaxed": 3.38}}, "energy_of_filling_it_from_½F₂,_with_electrons_at_the_conduction_edge_eV": {"from charge 0 to +1": {"r²SCAN": -4.7, "HSE06": -4.38, "DD-PBE0": -4.01, "HISS": -4.49, "HSE06, relaxed": -4.34}, "from charge +2 to +1": {"r²SCAN": -5.49, "HSE06": -5.6, "DD-PBE0": -6.2, "HISS": -6.21, "HSE06, relaxed": -5.64}}, "if_it_parts_into_that_vacancy_and_a_distant_ion": {"added_ions_compared_in_this_cell": 2, "formation_energy_of_the_lowest_at_−1_eV": {"r²SCAN": -3.52, "HSE06": -3.56, "DD-PBE0": -4.09, "HISS": -4.04, "HSE06, relaxed": -3.6}, "its_sum_with_the_neutral_vacancy's_eV": {"r²SCAN": -0.04, "HSE06": -0.19, "DD-PBE0": -0.6, "HISS": -0.22, "HSE06, relaxed": -0.22}, "that_sum_over_the_searched_form_at_−1_eV": {"r²SCAN": -0.48, "HSE06": -0.32, "DD-PBE0": -0.26, "HISS": -0.18, "HSE06, relaxed": -0.32}, "level_(+1/−1)_with_that_sum,_from_the_conduction_edge_eV": {"r²SCAN": 0.59, "HSE06": 0.41, "DD-PBE0": -0.04, "HISS": 0.23, "HSE06, relaxed": 0.37}}, "repeats": [{"method": "Exact exchange with RPA correlation in our DFT code, on r²SCAN's orbitals, with a screening cutoff of 200 eV and at the same k-point and structures. The program warns of so coarse a mesh, but in one InGaZnO₄ cell a 2×2×2 one moved a level and two barriers of vacancies or H by under 0.01 eV (about 1% of a barrier). The gap and the edge are G₀W₀'s, on r²SCAN, with a 2×2×2 mesh and a screening cutoff of 100 eV, and the images' correction is r²SCAN's.", "cell's_gap_eV": 3.1, "level_(+1/−1)_from_the_conduction_edge_eV": 0.22}], "notes": ["In r²SCAN, HSE06, DD-PBE0, HISS and relaxed HSE06 it's a shallow donor here, unless the ion can leave its site behind, and this form at −1 is at most metastable."], "note_on_the_runs": "A run of rough relaxations has up to four, with the time of all and the steps of the longest.", "run_times": ["rough r²SCAN relaxations of a search, in our DFT code, 33 runs (168 atoms): 110 to 3,883 s each on 4 vCPUs (AMD EPYC, Intel Xeon).", "relaxations with a learned potential, and not DFT (168 atoms): 7 s on one shared H100.", "r²SCAN relaxation and single point, in our DFT code, 4 runs (168 atoms): 256 to 533 s each on 8 vCPUs (AMD EPYC, Intel Xeon).", "single points in HSE06, DD-PBE0, HISS, with the search for lower states, in our DFT code, 2 runs (168 atoms): 52 to 73 s each on one H100.", "HSE06 relaxation and single point, in our DFT code, 2 runs (168 atoms): 29 to 31 s each on one H100.", "r²SCAN force constants by finite differences, in our DFT code, 3 runs (168 atoms): 313 to 660 s each on 8 vCPUs (AMD EPYC, Intel Xeon).", "the molecule F₂ in each method, with its modes, in our DFT code (2 atoms): 117 s on 8 vCPUs (AMD EPYC).", "the molecule O₂ in each method, in our DFT code (2 atoms): 46 s on one H200.", "single point with r²SCAN, then GW, in our DFT code (168 atoms): 38 s on one H200.", "single point with r²SCAN, then the RPA, in our DFT code, 2 runs (168 atoms): 322 to 324 s each on one H100.", "rough r²SCAN relaxations of a search, in our DFT code (168 atoms): 48 s on 8 vCPUs (AMD EPYC).", "single points in HSE06, DD-PBE0, HISS, with the search for lower states, in our DFT code (168 atoms): 45 s on one H200.", "HSE06 relaxation and single point, in our DFT code (168 atoms): 22 s on one H200.", "single points in r²SCAN, HSE06, DD-PBE0, HISS, with the search for lower states, in our DFT code (168 atoms): 135 s on one H200.", "single points in HSE06, with the search for lower states, in our DFT code (168 atoms): 37 s on one H200."]}